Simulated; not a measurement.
{"formula": "Mg6Rh5Pd", "space_group": "Cmmm", "property": "optical response and colour of a metal", "method": {"name": "r²SCAN", "program": "dft", "known_error": "In our tests on 21 metals, its reflectance near 633 nm missed the measured one by 4 percentage points in the median, but by 19 to 28 in copper, TiN and AuAl₂, and in an earlier test by 38 in VN."}, "notes": ["The spectrum is that of independent particles, without local fields or spin–orbit coupling. The free electrons' damping isn't calculated, but taken as 0.1 eV. The transitions between bands are smeared by 0.1 eV, and their lifetimes, which would smooth peaks and dips, are left out.", "A reflectance is a flat surface's at normal incidence, and the colour is that of its mirror reflection in daylight. They and ε are means over polarisations. The film is free-standing and has that mean ε, and the sunlight is AM1.5G. The sphere is far smaller than the wavelength, and a value for a range is a mean over photon energy.", "The lowest plasmon is taken as the first energy at which ε₁ rises through zero with an ε₂ under 2, or under 5 if that zero is sharp. The strongest peak of energy loss can lie far higher. Over 8 eV ε₁ often grazes zero, so the plasmon can be many eV wide, and another zero could have counted. Its energy hasn't been tested against measurement."], "structure": {"cell": {"a": 4.378, "b": 13.133, "c": 6.204}, "sites": [["Mg", "4k", 0, 0, 0.2471], ["Mg", "8n", 0, 0.3319, 0.2483], ["Rh", "2b", 0.5, 0, 0], ["Rh", "4i", 0, 0.166, 0], ["Rh", "4j", 0, 0.1663, 0.5], ["Pd", "2c", 0.5, 0, 0.5]], "relaxed_in": "r²SCAN", "starting_structure": "a calculated one from the Alexandria database"}, "values": {"unscreened_plasma_energy_of_free_electrons_eV": 6.1, "least_unscreened_plasma_energy_over_polarisations_eV": 5.94, "polarisation_of_plasmon_and_onset": "none, as they are those of the mean ε", "lowest_plasmon_eV": 15.15, "interband_onset_eV": null, "reflectance_percent": {"450 nm": 53, "550 nm": 58, "633 nm": 58, "650 nm": 58}, "permittivity_at_633_nm": {"ε1": -5.8, "ε2": 15}, "interband_ε2": {"0.5 eV": 40, "0.75 eV": 23, "1 eV": 15, "1.25 eV": 12, "1.5 eV": 12, "2 eV": 14, "3 eV": 8.4, "5 eV": 5.5}, "plasmonic_quality_−ε1/ε2_at_633_nm": 0.4, "colour_CIELAB": {"L*": 81, "a*": -1, "b*": 4, "C*": 5}, "sunlight_absorbed_by_an_opaque_piece_percent": 33, "daylight_through_a_10_nm_film_percent": 32, "width_of_hyperbolic_range_eV": 0.0, "absorption_of_a_small_sphere_in_water_um2_per_um3": {"400 to 700 nm": 24, "700 to 1350 nm": 6.4}, "mean_interband_ε2_from_800_to_2500_nm": 18}, "ground_state": {"method": "r²SCAN", "program": "dft", "energy_above_hull_meV_per_atom": 2, "magnetic_order": "none"}, "notes_on_the_results": {"notes": ["The free electrons' plasma energy is 6.10 eV (6.3 along a, 6.1 along b and 5.9 along c). The mean ε₁ first rises through zero at 6.90 eV, but with an ε₂ of 2.2 that is too damped to count as a plasmon. With such a loss a zero counts only if its width is under a fifth of its energy, and this one's width is 3.30 eV. The lowest zero that is sharp, or has little loss, is the plasmon at 15.15 eV.", "Up to 8 eV, the mean ε₂ of the transitions between bands has a local peak of 14 at 1.9 eV. It is already over 1 at 0.3 eV, the lowest energy that is looked at, so no onset is given. A clear window, in which it stays under 1 just above the plasmon, is looked for only where the plasmon lies under 5 eV.", "At 633 nm, depending on the polarisation, it reflects 59% along a, 59% along b and 56% along c, a contrast of 3 points.", "The absorption of a small sphere of it in water has no strong, clear peak between 0.5 and 5 eV, but rises to 86 μm² per μm³ by 5 eV. The sphere's plasmon needs ε₁ near −3.5 and a small ε₂."]}, "run_times": {"this_property": ["r²SCAN single point with independent-particle optics (12 atoms, 320 k-points, 80-point k-mesh for the optics, 169 bands, k·p interpolation between the k-points): 2.4 min on 4 vCPUs (AMD EPYC)."]}}